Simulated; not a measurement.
{"formula": "CeAu4Zn2", "space_group": "I4/mmm", "property": "plasma frequency and Fermi velocity", "method": {"name": "r²SCAN", "program": "The DFT code and BoltzTraP2 26.3.1", "known_error": "In our tests on 28 metals, its plasma frequencies missed the measured ones by 13% in the median and were mostly too high, most of all in the magnets Fe and FeSn, at 1.7 and 2.6 times the measured."}, "notes": ["BoltzTraP2 interpolated the bands from 1316 irreducible k-points. The sums over the Fermi surface are at 300 K, without spin–orbit coupling. The plasma frequency is Drude's, unscreened. All electrons are taken to have one mean free path λ, which isn't calculated. Correlations that make electrons heavier are left out.", "These are the figures of the magnetic order that is given, and can change much with that order.", "Where Ce's 4f states lie at the Fermi level, their correlation can make the real velocity and plasma frequency far lower.", "The remaining notes are on the crystal's structure and ground state.", "r²SCAN leaves the 4f electron of trivalent Ce at the Fermi level, which can make an insulator a metal. A partly filled 4f shell has several states in r²SCAN, and a calculation can end in one that is up to 0.1 eV per atom above the lowest.", "r²SCAN can give a metal moments that are too large, or that the real one lacks, and can choose the wrong order."], "structure": {"cell": {"a": 7.007, "c": 5.343}, "sites": [["Ce", "2a", 0, 0, 0], ["Au", "8h", 0.3017, 0.3017, 0], ["Zn", "4d", 0, 0.5, 0.25]], "relaxed_in": "r²SCAN", "starting_structure": "a calculated one from the Materials Project"}, "values": {"plasma_frequency_eV": 4.34, "rms_fermi_velocity_1e5_m_per_s": 5.35, "resistivity_times_mean_free_path_1e-16_ohm_m2": 15.1, "lowest_plasma_frequency_eV": 4.15, "highest_plasma_frequency_eV": 4.43, "resistivity_times_mean_free_path_along_best_axis_1e-16_ohm_m2": 14.9, "resistivity_times_mean_free_path_along_worst_axis_1e-16_ohm_m2": 15.4}, "ground_state": {"method": "r²SCAN", "program": "dft", "energy_above_hull_meV_per_atom": 0, "magnetic_order": "antiferromagnetic"}, "notes_on_the_results": {"notes": ["The plasma frequency is 4.43 eV in the ab plane and 4.15 along c, with a root mean square of 4.34. On their own k-mesh, these sums have 0.47 states per eV and atom at the Fermi level.", "The resistivity times λ is 14.9 × 10⁻¹⁶ Ω m² in the ab plane and 15.4 along c, with a harmonic mean of 15.1."]}, "run_times": {"this_property": ["r²SCAN single point with band energies, 12 runs (14 atoms, 350 k-points, spin-polarised): from 40 s (bands at 42 k-points) to 3.9 min (bands at 439 k-points) on 16 vCPUs (AMD EPYC), summing to 19 min.", "BoltzTraP2, band interpolation and Boltzmann transport, 5 runs (14 atoms, 14 bands): from 6 s (90 irreducible k-points) to 21 s (1,316 irreducible k-points) on 4 vCPUs (AMD EPYC), summing to 54 s.", "Together these used 5.2 vCPU-hours."]}}